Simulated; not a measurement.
{"formula": "FeNi6Rh", "space_group": "P-6m2", "property": "plasma frequency and Fermi velocity", "method": {"name": "r²SCAN", "program": "The DFT code and BoltzTraP2 26.3.1", "known_error": "In our tests on 28 metals, its plasma frequencies missed the measured ones by 13% in the median and were mostly too high, most of all in the magnets Fe and FeSn, at 1.7 and 2.6 times the measured."}, "notes": ["BoltzTraP2 interpolated the bands from 2921 irreducible k-points. The sums over the Fermi surface are at 300 K, without spin–orbit coupling. The plasma frequency is Drude's, unscreened. All electrons are taken to have one mean free path λ, which isn't calculated. Correlations that make electrons heavier are left out.", "These are the figures of the magnetic order that is given, and can change much with that order.", "The remaining notes are on the crystal's structure and ground state.", "r²SCAN puts the magnetic metals Cr, Fe and Co too low in energy beside many of their compounds, so one that has been made can seem unstable, most of all where that element is among its competing phases.", "r²SCAN can give a metal moments that are too large, or that the real one lacks, and can choose the wrong order."], "caution": "The crystal's structure or ground state is in some doubt; see the notes after the results.", "structure": {"cell": {"a": 5.033, "c": 4.089}, "sites": [["Fe", "1a", 0, 0, 0], ["Ni", "3j", 0.5012, 0.4988, 0], ["Ni", "3k", 0.8302, 0.1698, 0.5], ["Rh", "1d", "1/3", "2/3", 0.5]], "relaxed_in": "r²SCAN", "starting_structure": "a calculated one from the Alexandria database"}, "values": {"plasma_frequency_eV": 5.28, "rms_fermi_velocity_1e5_m_per_s": 3.61, "resistivity_times_mean_free_path_1e-16_ohm_m2": 9.15, "lowest_plasma_frequency_eV": 5.07, "highest_plasma_frequency_eV": 5.38, "resistivity_times_mean_free_path_along_best_axis_1e-16_ohm_m2": 8.92, "resistivity_times_mean_free_path_along_worst_axis_1e-16_ohm_m2": 9.66, "spin_polarisation_of_current_percent": 64}, "ground_state": {"method": "r²SCAN", "program": "dft", "energy_above_hull_meV_per_atom": 31, "magnetic_order": "ferromagnetic"}, "notes_on_the_results": {"notes": ["The plasma frequency is 5.38 eV in the ab plane and 5.07 along c, with a root mean square of 5.28.", "The resistivity times λ is 8.92 × 10⁻¹⁶ Ω m² in the ab plane and 9.66 along c, with a harmonic mean of 9.15.", "The mean plasma frequency is 4.79 eV for the majority spin and 2.23 eV for the minority spin, which add in squares. In these sums the two spins have 0.15 and 0.76 states per eV and atom, with root-mean-square velocities of 8.07 and 1.67 × 10⁵ m/s. With one relaxation time, the current's spin polarisation is 64%, in favour of the majority spin.", "The remaining notes are on the crystal's structure and ground state.", "The ground state leaves out spin–orbit coupling, which is strong on Rh, and can change or remove the moments, and with them the order and any gap."]}, "run_times": {"this_property": ["r²SCAN single point with band energies, 17 runs (8 atoms, 1,200 k-points, spin-polarised): from 22 s (bands at 189 k-points) to 67 s (bands at 417 k-points) on 16 vCPUs, summing to 14 min.", "BoltzTraP2, band interpolation and Boltzmann transport, 5 runs (8 atoms): from 33 s (16 bands, 84 irreducible k-points) to 1.7 min (17 bands, 2,921 irreducible k-points) on 4 vCPUs (Intel Xeon), summing to 4.2 min.", "Together these used 4.0 vCPU-hours."]}}